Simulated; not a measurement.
{"formula": "BaSn2O3", "space_group": "Imma", "property": "Mössbauer parameters", "of": {"nucleus": "119Sn"}, "method": {"name": "r²SCAN", "program": "dft", "known_error": "In our tests its isomer shifts missed 27 measured ones by 0.12 mm/s on average, and its splittings were typically a quarter off, and too large for tin(II)."}, "notes": ["The parameters are for atoms at rest. Velocities are for the γ ray of 23.87 keV. The splitting has the sign of eQVzz, for the excited level's tabulated quadrupole moment Q of −132 mb (Stone, IAEA, INDC(NDS)-0833, 2021).", "The isomer shift is against CaSnO₃ or SnO₂, from the density at the nucleus by a straight line that is fitted to the measured shifts of 27 sites. How well it ranks similar crystals hasn't been tested.", "Spin–orbit coupling is left out, which can move the gradients at and beside Sn. In our tests it moved some heavy elements' by next to nothing, and Bi's in Bi₂Se₃ by over half."], "caution": "The crystal's structure or ground state is in some doubt; see the notes after the results.", "structure": {"cell": {"a": 6.203, "b": 8.119, "c": 10.253}, "sites": [["Ba", "4e", 0, 0.25, 0.0459], ["Sn", "8h", 0, 0.0013, 0.6543], ["O", "4e", 0, 0.25, 0.3143], ["O", "8f", 0.2789, 0, 0]], "relaxed_in": "r²SCAN", "starting_structure": "a calculated one from the Open Quantum Materials Database"}, "values": {"sites": {"Sn": {"isomer_shift_mm_per_s": 2.35, "quadrupole_splitting_mm_per_s": 2.22, "Vzz_1e21_V_per_m2": -26.4, "asymmetry": 0.3, "Vzz_axis": "at 68° to its shortest bond (to O)"}}}, "ground_state": {"method": "r²SCAN", "program": "dft", "energy_above_hull_meV_per_atom": 98, "magnetic_order": "none"}, "notes_on_the_results": {"notes": ["By Löwdin's projections, Sn's valence shell holds 1.46 s and 1.66 p electrons, of which the p orbital along the axis of Vzz holds 0.77 electrons, and the two across it 0.44 each on average. These counts move charge from anions to cations, so they compare only between sites with like neighbours, and to about 0.03 electron. In our tests such counts followed large changes of a gradient, but not always those of about 10%. In a few test crystals an s electron was worth about +3.6 mm/s of shift, and a p electron −0.4.", "The remaining notes are on the crystal's structure and ground state.", "Another structure of this formula, one from OQMD in space group C2/c, lies 15 meV per atom below the crystal.", "At its size, the gap in r²SCAN is typically 20 to 40% too narrow, by our tests, and can be under half the real one."]}, "run_times": {"this_property": ["r²SCAN single point with electric field gradients (12 atoms, 144 k-points): 14 s on 4 vCPUs (AMD EPYC).", "r²SCAN single point (12 atoms, 144 k-points): 20 s on 4 vCPUs (AMD EPYC).", "Together these used 2.3 vCPU-minutes."]}}